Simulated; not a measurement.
{"formula": "Ag7BiF12", "space_group": "R-3", "property": "band gap", "method": {"name": "HSE06, without phonons or spin–orbit coupling", "program": "dft", "known_error": "In our tests HSE06 and r²SCAN disagreed on which magnets are half-metals, as on Co₂MnSi and Co₂FeSi, and we have no test of one spin's gap against measurement."}, "notes": ["HSE06 exaggerates a metal's splitting of the spins, and can make a half-metal of one that really has no such gap, or no moments.", "The calculation keeps the crystal's symmetry, so it could miss a gap that needs orbitals or charges to order, or atoms to pair.", "The remaining notes are on the crystal's structure and ground state.", "Without a U, r²SCAN can turn an insulating oxide or halide with moments into a metal.", "r²SCAN can give a metal moments that are too large, or that the real one lacks, and can choose the wrong order."], "values": {"band_gap_eV": 0.0, "gap_of_one_spin_eV": 3.75, "sizes_of_the_largest_moments_within_atomic_spheres_μB": {"Ag": 0.21, "F": 0.1}}, "structure": {"cell": {"a": 12.812, "c": 6.525}, "sites": [["Ag", "3a", 0, 0, 0], ["Ag", "18f", 0.0116, 0.4343, 0.7899], ["Bi", "3b", 0, 0, 0.5], ["F", "18f", 0.025, 0.8777, 0.7206], ["F", "18f", 0.0428, 0.6155, 0.8275]], "relaxed_in": "r²SCAN", "starting_structure": "a calculated one from the Alexandria database"}, "ground_state": {"method": "r²SCAN", "program": "dft", "energy_above_hull_meV_per_atom": 99, "band_gap_eV": 0.0, "band_gap_with_spin_orbit_eV": 0.0, "magnetic_order": "ferromagnetic"}, "notes_on_the_results": {"notes": ["It is a half-metal in HSE06: the majority spin has a gap of 3.75 eV, with the Fermi level about 0.8 eV above the gap's lower edge.", "In r²SCAN it is a half-metal too.", "The remaining notes are on the crystal's structure and ground state.", "The ground state's Fermi level lies about 0.3 eV below a gap of about 1.9 eV, with 2 holes between them for every 20 atoms."]}, "run_times": {"this_property": ["HSE06 single point with band energies (20 atoms, 4×4×4 k-mesh, bands at 5 k-points, spin-polarised): 2.0 min on 16 vCPUs (AMD EPYC).", "PBEsol+U single point (20 atoms, 3×3×3 k-mesh, spin-polarised): 10 s on 4 vCPUs (AMD EPYC).", "HSE06 single point (20 atoms, 4×4×4 k-mesh, spin-polarised): 67 s on 16 vCPUs (AMD EPYC).", "Together these used 51 vCPU-minutes."]}}